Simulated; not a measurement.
{"formula": "CuMg30TiO32", "space_group": "P4/mmm", "property": "Bader charges", "method": {"name": "r²SCAN+U (U = 1.4 eV on Ti), with Bader's analysis of the density", "program": "our DFT code", "known_error": "In our tests on over 100 crystals, our DFT code's and VASP's mean charges of an element differed by 0.01 e in the median, and by about 0.3 e at most, in perchlorates, where our DFT code's match a calculation with all the electrons."}, "notes": ["Sites are numbered by element in the order of the structure's list, and are given only where an element's atoms differ by 0.05 e or more.", "A Bader charge is not an oxidation state: in a salt it's usually smaller, and in an alloy it also counts how the atoms share the space.", "Our own script averages the atoms' charges, and gives any maximum of the density on a bond between two like atoms of a non-metal or metalloid to those atoms.", "The remaining notes are on the crystal's structure and ground state.", "r²SCAN binds monovalent Cu in oxides too weakly against divalent Cu and the metal, by about 0.1 eV for each Cu atom in our test against measurement. So it makes Cu₂O unstable against CuO and Cu, though the real one is stable.", "r²SCAN+U can choose the wrong magnetic order, or give one to a crystal that really has none.", "A U can give moments to a compound with one d electron that really has none, as it does the metal SrVO₃, and VO₂, whose ions really pair."], "caution": "The crystal's structure or ground state is in some doubt; see the notes after the results.", "values": {"mean_charges_e": {"Cu": 0.66, "Mg": 1.74, "Ti": 1.97, "O": -1.72}, "charges_of_unlike_sites_e": {"O1": -1.58, "O2": -1.74, "O3": -1.74, "O4": -1.69, "O5": -1.67, "O6": -1.74, "O7": -1.74, "O8": -1.74}, "mean_basin_volumes_Å3": {"Cu": 10.6, "Mg": 4.5, "Ti": 7.8, "O": 14.0}}, "structure": {"cell": {"a": 8.433, "c": 8.438}, "sites": [["Cu", "1a", 0, 0, 0], ["Mg", "1c", 0.5, 0.5, 0], ["Mg", "1d", 0.5, 0.5, 0.5], ["Mg", "2e", 0, 0.5, 0.5], ["Mg", "2f", 0, 0.5, 0], ["Mg", "4j", 0.2483, 0.2483, 0], ["Mg", "4k", 0.2514, 0.2514, 0.5], ["Mg", "8s", 0.2517, 0, 0.245], ["Mg", "8t", 0.2501, 0.5, 0.2489], ["Ti", "1b", 0, 0, 0.5], ["O", "2g", 0, 0, 0.2684], ["O", "2h", 0.5, 0.5, 0.2509], ["O", "4i", 0, 0.5, 0.2523], ["O", "4l", 0.2611, 0, 0], ["O", "4m", 0.2512, 0, 0.5], ["O", "4n", 0.2514, 0.5, 0], ["O", "4o", 0.2502, 0.5, 0.5], ["O", "8r", 0.2491, 0.2491, 0.2503]], "relaxed_in": "r²SCAN+U (U = 1.4 eV on Ti)", "starting_structure": "a calculated one from the Materials Project"}, "ground_state": {"method": "r²SCAN+U", "program": "our DFT code", "energy_above_hull_meV_per_atom": 46, "magnetic_order": "ferromagnetic", "kind_of_order_is_decided_in_this_method": false}, "notes_on_the_results": {"notes": ["The remaining notes are on the crystal's structure and ground state.", "The magnetic order is undecided, since the lowest states are too close to rank with confidence. The spins lie 8.4 Å or more apart and hardly couple, so they would be paramagnetic at all but the lowest temperatures."]}, "run_times": {"this_property": ["Our DFT code, r²SCAN+U single point with Bader charges (64 atoms, 96 k-points, spin-polarised): 2.0 min on 16 vCPUs (Intel Xeon)."]}}